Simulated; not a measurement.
{"formula": "NbB2", "space_group": "P6/mmm", "property": "relaxed structure and ground state", "method": {"name": "SCAN", "program": "VASP 6.6.1", "in_general": "The crystal is relaxed with density functional theory in VASP, a plane-wave PAW code, using SCAN, a meta-GGA functional, with spin. DFT starts from a learned potential's guess (PET-MAD or PET-OMat) where that lies near the starting structure, and from the starting structure too where the guess goes far. A few collinear magnetic orders are tried wherever a moment survives, and the relaxation keeps the starting symmetry unless such an order lowers it. All this is at 0 K, for perfectly ordered crystals, without zero-point energy, spin–orbit coupling, a Hubbard U or long-range dispersion forces. VASP gives the energies, forces and stresses, and our own optimiser moves the atoms and the cell, with the stress corrected for the finite cutoff."}, "structure": {"cell": {"a": 3.093, "c": 3.333}, "sites": [["Nb", "1a", 0, 0, 0], ["B", "2d", "1/3", "2/3", 0.5]], "relaxed_in": "SCAN", "starting_structure": "a calculated one from the Materials Project", "before_relaxation": {"space_group": "P6/mmm", "cell": {"a": 3.111, "c": 3.345}, "sites": [["Nb", "1a", 0, 0, 0], ["B", "2d", "1/3", "2/3", 0.5]]}}, "values": {"volume_Å3_per_atom": 9.2, "density_g_per_cm3": 6.89, "formation_energy_eV_per_atom": -0.718, "band_gap_eV": 0.0, "magnetic_order": "none"}, "notes_on_the_results": {"notes": ["Relaxed NbB₂: space group P6/mmm, 3 atoms in the primitive cell, 9.20 Å³ per atom, 6.89 g/cm³", "Neighbours: Nb has 12 B at 2.44 Å and 8 Nb (6 at 3.09 and 2 at 3.33 Å). B has 3 B at 1.79 Å and 6 Nb at 2.44 Å.", "Formation energy: −0.718 eV per atom, from bcc Nb (space group Im-3m) and α-rhombohedral B (space group R-3m).", "Magnetism: no moments. No lower state came from starting with parallel spins.", "Band gap (SCAN): none, so it is a metal. The density of states at the Fermi level, averaged over about 0.1 eV, is 0.33 per eV per atom."]}, "run_times": {"this_calculation": ["VASP, SCAN single point, 3 runs (3 atoms, light settings): from 27 s (10×10×10 k-mesh) to 3.8 min (10×10×10 k-mesh, spin-polarised) on 4 vCPUs (AMD EPYC), summing to 5.5 min.", "The learned potential PET-OMat, finite-difference Hessian to precondition DFT's relaxation, 2 runs (3 atoms): 8 to 10 s each on 4 vCPUs.", "VASP, SCAN relaxation, 2 runs (3 atoms): 77 s (900 k-points, 4 steps) and 2.5 min (4,624 k-points, 3 steps) on 4 vCPUs (AMD EPYC).", "VASP, SCAN single point with band energies (3 atoms, 2,028 k-points, bands at 317 k-points): 68 s on 4 vCPUs (AMD EPYC).", "Together these used 43 vCPU-minutes."]}}